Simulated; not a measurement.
{"formula": "BaSrAl2", "space_group": "Amm2", "property": "optical response and colour of a metal", "method": {"name": "r²SCAN", "program": "dft", "known_error": "In our tests on 21 metals, its reflectance near 633 nm missed the measured one by 4 percentage points in the median, but by 19 to 28 in copper, TiN and AuAl₂, and in an earlier test by 38 in VN."}, "notes": ["The spectrum is that of independent particles, without local fields or spin–orbit coupling. The free electrons' damping isn't calculated, but taken as 0.1 eV. The transitions between bands are smeared by 0.1 eV, and their lifetimes, which would smooth peaks and dips, are left out.", "A reflectance is a flat surface's at normal incidence, and the colour is that of its mirror reflection in daylight. They and ε are means over polarisations. The film is free-standing and has that mean ε, and the sunlight is AM1.5G. The sphere is far smaller than the wavelength, and a value for a range is a mean over photon energy. The dip is the lowest clear local minimum from 390 to 750 nm, and its place is only rough.", "These are the figures of the magnetic order that is given, and can change much with that order. The plasma energy and colour can be far off if the moments are false.", "The lowest plasmon is taken as the first energy at which ε₁ rises through zero with an ε₂ under 2, or under 5 if that zero is sharp. The strongest peak of energy loss can lie far higher. Over 8 eV ε₁ often grazes zero, so the plasmon can be many eV wide, and another zero could have counted. Its energy hasn't been tested against measurement."], "caution": "The crystal's structure or ground state is in some doubt; see the notes after the results.", "structure": {"cell": {"a": 4.606, "b": 5.124, "c": 12.331}, "sites": [["Ba", "2a", 0, 0, 0], ["Sr", "2b", 0.5, 0, 0.2829], ["Al", "2a", 0, 0, 0.701], ["Al", "2b", 0.5, 0, 0.594]], "relaxed_in": "r²SCAN", "starting_structure": "a calculated one from the Alexandria database"}, "values": {"unscreened_plasma_energy_of_free_electrons_eV": 2.54, "least_unscreened_plasma_energy_over_polarisations_eV": 1.69, "polarisation_of_plasmon_and_onset": "along a", "lowest_plasmon_eV": 9.51, "interband_onset_eV": null, "reflectance_percent": {"450 nm": 41, "550 nm": 42, "633 nm": 43, "650 nm": 44}, "permittivity_at_633_nm": {"ε1": 0.08, "ε2": 10}, "dip_in_reflectance": {"wavelength_nm": 580, "reflectance_percent": 39}, "interband_ε2": {"0.5 eV": 28, "0.75 eV": 18, "1 eV": 16, "1.25 eV": 18, "1.5 eV": 16, "2 eV": 9.8, "3 eV": 8.1, "5 eV": 3.8}, "colour_CIELAB": {"L*": 70, "a*": -1, "b*": 1, "C*": 1}, "sunlight_absorbed_by_an_opaque_piece_percent": 53, "daylight_through_a_10_nm_film_percent": 40, "width_of_hyperbolic_range_eV": 0.0, "absorption_of_a_small_sphere_in_water_um2_per_um3": {"400 to 700 nm": 23, "700 to 1350 nm": 8.2}, "mean_interband_ε2_from_800_to_2500_nm": 18}, "ground_state": {"method": "r²SCAN", "program": "dft", "energy_above_hull_meV_per_atom": 69, "magnetic_order": "ferromagnetic", "kind_of_order_is_decided_in_this_method": false}, "notes_on_the_results": {"notes": ["The free electrons' plasma energy is 2.54 eV (3.2 along a, 2.5 along b and 1.7 along c). The plasmon is given for light polarised along a, where the crystal conducts best. That polarisation's ε₁ first rises through zero at 2.06 eV, but with an ε₂ of 9.5 that is too damped to count as a plasmon. The lowest zero that is sharp, or has little loss, is the plasmon at 9.51 eV.", "For light polarised along a, the ε₂ of the transitions between bands is already over 1 at 0.3 eV, the lowest energy that is looked at, so no onset is given. A clear window, in which it stays under 1 just above the plasmon, is looked for only where the plasmon lies under 5 eV.", "At 633 nm, by axis, ε is −1.1 + 10i along a, 3.7 + 8.7i along b and −2.3 + 12i along c. Depending on the polarisation, it reflects 45% along a, 34% along b and 49% along c, a contrast of 15 points.", "The absorption of a small sphere of it in water has no strong, clear peak between 0.5 and 5 eV, but rises to 120 μm² per μm³ by 5 eV. The sphere's plasmon needs ε₁ near −3.5 and a small ε₂.", "From 0.3 eV, the lowest energy that is looked at, to 2.11 eV, ε₁ is negative for one polarisation and positive for another, and that is the widest of several such stretches. But to count as hyperbolic it has to be larger in size than ε₂ in both, and no such range is 0.05 eV wide. Within that stretch it comes nearest at 0.78 eV, where ε is −10 + 29i along a, −4.6 + 8.5i along b and 8.6 + 17i along c.", "The remaining notes are on the crystal's structure and ground state.", "Another structure of this formula, one from Alexandria in space group Cmcm, lies 54 meV per atom below the crystal.", "The magnetic order is undecided, since no order with opposed spins was tried. DFT often gives a metal weak moments that the real one lacks, so this one's may not be real."]}, "run_times": {"this_property": ["r²SCAN single point with independent-particle optics (4 atoms, 1,600 k-points, 800-point k-mesh for the optics, 63 bands, k·p interpolation between the k-points, spin-polarised): 73 s on 16 vCPUs (Intel Xeon)."]}}